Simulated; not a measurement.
{"formula": "LaAu5In", "space_group": "P4/nmm", "property": "electric field gradients and quadrupole couplings", "method": {"name": "r²SCAN", "program": "dft", "known_error": "These runs use's own PAW data, which differ from the ground state's."}, "notes": ["The gradients are for atoms at rest. Vzz is the tensor's principal value of largest size. A coupling is the size of eQVzz/h, for the isotope's tabulated quadrupole moment Q (Stone, IAEA, INDC(NDS)-0833, 2021). A site's number counts its element's sites in the structure's order.", "Spin–orbit coupling is left out, which can move the gradients at and beside Au and In. In our tests it moved some heavy elements' by next to nothing, and Bi's in Bi₂Se₃ by over half."], "caution": "Some of these results are doubtful; see the notes after them.", "values": {"sites": {"La": {"Vzz_1e21_V_per_m2": -3.35, "asymmetry": 0.0, "isotope": "139La", "quadrupole_coupling_size_MHz": 16.7, "highest_NQR_line_MHz": 3.58}, "Au1": {"Vzz_1e21_V_per_m2": 3.63, "asymmetry": 0.0, "Vzz_axis": "along c (towards a neighbouring In)", "isotope": "197Au", "quadrupole_coupling_size_MHz": 48.0, "highest_NQR_line_MHz": 24.0}, "Au2": {"Vzz_1e21_V_per_m2": 8.91, "asymmetry": 0.3, "Vzz_axis": "at right angles to c (towards a neighbouring La)", "isotope": "197Au", "quadrupole_coupling_size_MHz": 118, "highest_NQR_line_MHz": 59.8}, "In": {"Vzz_1e21_V_per_m2": -6.1, "asymmetry": 0.0, "isotope": "115In", "quadrupole_coupling_size_MHz": 114, "highest_NQR_line_MHz": 19.0}}}, "structure": {"origin_choice": 2, "cell": {"a": 7.234, "c": 5.499}, "sites": [["La", "2c", 0.25, 0.25, 0.2422], ["Au", "2a", 0.75, 0.25, 0], ["Au", "8j", 0.056, 0.056, 0.7479], ["In", "2b", 0.75, 0.25, 0.5]], "relaxed_in": "r²SCAN", "starting_structure": "a guess, made by putting other elements into another crystal's structure, and relaxing or resizing it with learned potentials"}, "ground_state": {"method": "r²SCAN", "program": "dft", "energy_above_hull_meV_per_atom": 0, "magnetic_order": "none"}, "notes_on_the_results": {"notes": ["At Au1, a coarser mesh of k-points changes the gradient by 17%.", "By Löwdin's projections in the DFT code, Au1's d orbitals hold 9.72 electrons, and dxy + dx²−y² − (dxz + dyz)/2 − dz² is +0.06, with z along the axis of Vzz; Au2's d orbitals hold 9.68 electrons, and dxy + dx²−y² − (dxz + dyz)/2 − dz² is +0.01, with z along the axis of Vzz. These counts move charge from anions to cations, so they compare only between sites with like neighbours, and to about 0.03 electron. A positive imbalance makes Vzz more positive, but uneven p orbitals, which aren't counted, often outweigh it.", "The gradient at Au1 and Au2 is less sure than the known error says. Those of linear gold(I) were 11 to 38% too small, and those of square-planar gold(III) up to 1.9 mm/s off, most of all where the measured one is near zero.", "At La and In, a coarser mesh of k-points may change the gradient by up to a quarter, or by 0.04 × 10²¹ V/m² where it is small."]}, "run_times": {"this_property": ["r²SCAN single point with electric field gradients (14 atoms, 686 k-points): 76 s on 4 vCPUs (Intel Xeon).", "r²SCAN single point with electric field gradients on a coarser k-mesh as a check (14 atoms, 300 k-points): 22 s on 4 vCPUs (Intel Xeon).", "r²SCAN single point (14 atoms, 300 k-points): 74 s on 4 vCPUs (Intel Xeon).", "Together these used 11 vCPU-minutes."]}}